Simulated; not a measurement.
{"formula": "Cu3Ag", "space_group": "P2_1/m", "property": "electric field gradients and quadrupole couplings", "method": {"name": "r²SCAN", "program": "dft", "known_error": "In our tests on 74 crystals, 83 quadrupole couplings of various elements lay typically 10% from the measured ones, and within 25% four times in five, though small ones can be far off."}, "caution": "Some of these results are doubtful; see the notes after them.", "values": {"sites": null}, "structure": {"cell": {"a": 5.365, "b": 2.693, "c": 7.191, "beta": 90.62}, "sites": [["Cu", "2e", 0.1101, 0.25, 0.3843], ["Cu", "2e", 0.1231, 0.25, 0.8624], ["Cu", "2e", 0.6361, 0.25, 0.3907], ["Ag", "2e", 0.6322, 0.25, 0.862]], "relaxed_in": "r²SCAN", "starting_structure": "a calculated one from the Open Quantum Materials Database"}, "ground_state": {"method": "r²SCAN", "program": "dft", "energy_above_hull_meV_per_atom": 93, "magnetic_order": "none"}, "notes_on_the_results": {"notes": ["The gradients are for atoms at rest. Vzz is the tensor's principal value of largest size, in 10²¹ V/m², and η its asymmetry. C_Q is the size of eQVzz/h, for ⁶³Cu, which has spin 3/2 and Q = −220 mb (Stone, IAEA, INDC(NDS)-0833, 2021). A site's number counts its element's sites in the structure's order. None is given as a value, since a gradient at Cu didn't settle.", "At Cu1, Vzz = −0.25 at 37° to its shortest bond (to Cu) and η = 0.05, so ⁶³Cu has C_Q = 1.35 MHz and its NQR line at 0.676 MHz. A coarser mesh of k-points changes it by 18%.", "The gradient at Cu2 didn't settle, since its Vzz of about −0.30 changes by 0.08 on a coarser mesh of k-points.", "At Cu3, Vzz = +0.35 along c and η = 0.47, so ⁶³Cu has C_Q = 1.87 MHz and its NQR line at 0.968 MHz. A coarser mesh of k-points changes it by 15%.", "By Löwdin's projections, Cu1's d orbitals hold 9.81 electrons, and dxy + dx²−y² − (dxz + dyz)/2 − dz² is 0.00, with z along the axis of Vzz; Cu3's d orbitals hold 9.82 electrons, and dxy + dx²−y² − (dxz + dyz)/2 − dz² is 0.00, with z along the axis of Vzz. These counts move charge from anions to cations, so they compare only between sites with like neighbours, and to about 0.03 electron. A positive imbalance makes Vzz more positive, but uneven p orbitals, which aren't counted, often outweigh it.", "Vzz at other sites: Ag +0.70. Vzz at Ag is unsure, since it changes much with the k-points.", "At another element's site that isn't called unsure, a coarser mesh of k-points may change the gradient by up to a quarter, or by 0.04 × 10²¹ V/m² where it is small.", "The remaining notes are on the crystal's structure and ground state.", "Another structure of this formula, one from OQMD in space group P4/nmm, lies 36 meV per atom below the crystal."]}, "run_times": {"this_property": ["r²SCAN single point with electric field gradients, 2 runs (8 atoms): 20 s (1,680 k-points) and 46 s (3,696 k-points) on 16 vCPUs (AMD EPYC).", "r²SCAN single point (8 atoms, 810 k-points): 18 s on 16 vCPUs (AMD EPYC).", "Together these used 22 vCPU-minutes."]}}